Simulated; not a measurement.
{"formula": "CaNiMoO(PO4)2", "space_group": "Pnma", "property": "band gap", "method": {"name": "HSE06, without phonons or spin–orbit coupling", "program": "dft", "known_error": "In our tests on 44 magnetic insulators of 3d metals, HSE06 missed the measured gap, mostly an edge of absorption, by 0.7 eV on average, and was usually too wide."}, "notes": ["An atomic sphere holds only a third to three quarters of a 4d or 5d ion's spin.", "The remaining notes are on the crystal's structure and ground state.", "The gap in r²SCAN+U may be too narrow, but a U on Mo or W can also open a gap in a crystal that is really a metal.", "r²SCAN+U can choose the wrong magnetic order, or give one to a crystal that really has none."], "caution": "Some of these results are doubtful; see the notes after them.", "values": {"band_gap_eV": 2.1, "gap_type": "direct", "valence_top_at": "Γ", "conduction_bottom_at": "Γ", "least_direct_gap_eV": 2.1, "sizes_of_the_largest_moments_within_atomic_spheres_μB": {"Ni": 1.71, "Mo": 0.94}}, "structure": {"cell": {"a": 14.204, "b": 6.56, "c": 7.449}, "sites": [["Ca", "4c", 0.2129, 0.25, 0.1027], ["Ni", "4a", 0, 0, 0], ["Mo", "4c", 0.1187, 0.25, 0.6479], ["P", "4c", 0.3143, 0.25, 0.6222], ["P", "4c", 0.4314, 0.25, 0.1529], ["O", "4c", 0.0087, 0.25, 0.4894], ["O", "4c", 0.0636, 0.25, 0.8713], ["O", "4c", 0.2388, 0.25, 0.469], ["O", "4c", 0.2485, 0.25, 0.7906], ["O", "4c", 0.4782, 0.25, 0.3365], ["O", "8d", 0.1277, 0.5545, 0.1205], ["O", "8d", 0.1351, 0.5672, 0.6305]], "relaxed_in": "r²SCAN+U (U = 2.4 eV on Ni and 2.7 eV on Mo)", "starting_structure": "a calculated one from the Materials Project"}, "ground_state": {"method": "r²SCAN+U", "program": "dft", "energy_above_hull_meV_per_atom": 9, "band_gap_eV": 1.78, "magnetic_order": "ferrimagnetic"}, "notes_on_the_results": {"notes": ["Both edges belong to the spin of the negative moments.", "HSE06 can hold up moments and open a false gap in a compound of a 4d or 5d metal that is really a metal, as many ruthenates and molybdates are."]}, "run_times": {"this_property": ["HSE06 single point with band energies, 2 runs (56 atoms, 18 k-points, bands at 6 k-points, spin-polarised): 2.6 to 3.3 min each on 32 vCPUs (Intel Xeon).", "PBEsol+U single point, 2 runs (56 atoms, 4 k-points, spin-polarised): 26 to 34 s each on 4 vCPUs (Intel Xeon).", "PBEsol+U search for the lowest filling of the orbitals (56 atoms, 4 k-points, spin-polarised, light settings): 99 s on 16 vCPUs (Intel Xeon).", "Together these used 3.7 vCPU-hours."]}}